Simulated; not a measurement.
{"formula": "Sc2ZrOs3Si3", "space_group": "Amm2", "property": "relaxed structure and formation energy", "method": {"name": "r²SCAN", "program": "our DFT code", "known_error": "On alloys and other crystals with few anions or none in our tests, it missed measured formation enthalpies by 0.05 eV per atom and volumes by 1.5% on average. Its competing phases and elements may have used any of our builds. Put on one zero, their energies agreed within 0.13 meV per atom in nine of ten, but about one magnetic run in fifty ended in another state."}, "notes": ["A learned potential took the relaxation's first steps, and DFT finished it. No distortion of lower symmetry was looked for, except any that an order of spins or orbitals brings, so the crystal may be unstable against one.", "The values with spin–orbit coupling rest on a further run, with no atom moved and the spins started along c. All the others leave it out. In our tests on six compounds, our DFT code and VASP differed by 0.01 eV per atom on average in the coupling's effect on the formation energy.", "The hull is built from a list of measured and predicted phases of these elements, in the same method. Most of those were relaxed by a learned potential and then loosely by DFT, which in a few left the potential's cell as it was.", "In our tests the cohesive energies of 22 transition metals missed by 0.4 eV per atom on average, and a compound carries its elements' errors in proportion.", "The states at the Fermi level are averaged over about 0.1 eV.", "A label such as Os1 counts that element's sites, in the structure's order.", "Our list of phases has no other structure of this formula, so none was compared."], "caution": "Some of these results are doubtful; see the notes after them.", "values": {"formation_energy_eV_per_atom": -0.885, "energy_above_hull_meV_per_atom": 6, "cohesive_energy_eV_per_atom": 6.68, "band_gap_eV": 0.0, "states_at_fermi_level_per_eV_per_atom": 0.24, "unenhanced_sommerfeld_coefficient_mJ_per_K2_per_mol_of_atoms": 0.58, "density_g_per_cm3": 9.93, "volume_Å3_per_atom": 15.53, "magnetic_order": "ferrimagnetic", "kind_of_order_is_decided_in_this_method": false, "net_moment_μB_per_formula_unit": 0.03, "formation_energy_with_spin_orbit_eV_per_atom": -0.873, "band_gap_with_spin_orbit_eV": 0.0, "states_at_fermi_level_with_spin_orbit_per_eV_per_atom": 0.25, "dimensions_of_bonding": 3, "is_polar": true, "nearest_neighbours_Å": {"Os–Si": 2.43, "Sc–Si": 2.69, "Zr–Si": 2.72}, "neighbours": {"Sc": "5 Si (4 at 2.69 and 1 at 2.76 Å), 6 Os (2 at 2.92, 2 at 2.97 and 2 at 2.99 Å), 4 Sc (2 at 3.47 and 2 at 3.60 Å) and 2 Zr at 3.56 and 3.59 Å", "Zr": "5 Si (4 at 2.72 and 1 at 2.80 Å), 6 Os (2 at 2.90 and 4 at 2.98 Å), 2 Zr at 3.47 Å and 4 Sc (2 at 3.56 and 2 at 3.59 Å)", "Os1": "4 Si (2 at 2.43 and 2 at 2.62 Å), 2 Zr at 2.90 Å, 2 Os at 2.96 Å and 4 Sc at 2.97 Å", "Os2": "4 Si (2 at 2.43, 1 at 2.58 and 1 at 2.61 Å), 4 Sc (2 at 2.92 and 2 at 2.99 Å), 2 Os at 2.94 and 2.96 Å and 2 Zr at 2.98 Å", "Si1": "6 Os at 2.43 Å, 2 Sc at 2.76 Å and 1 Zr at 2.80 Å", "Si2": "3 Os (1 at 2.58, 1 at 2.61 and 1 at 2.62 Å), 4 Sc at 2.69 Å and 2 Zr at 2.72 Å"}, "shortest_distances_of_other_pairs_Å": {"Si–Si": 3.47}, "lowest_mixture_of_other_formulas": [{"formula": "ScOsSi", "space_group": "P-62m", "share_of_atoms": 0.667, "formation_energy_eV_per_atom": -0.881, "structure_is_by_analogy": true}, {"formula": "ZrOsSi", "space_group": "Ima2", "share_of_atoms": 0.333, "formation_energy_eV_per_atom": -0.911, "structure_is_by_analogy": true}], "energy_above_that_mixture_meV_per_atom": 6}, "structure": {"cell": {"a": 3.469, "b": 11.791, "c": 6.835}, "sites": [["Sc", "4d", 0, 0.2025, 0], ["Zr", "2a", 0, 0, 0.3871], ["Os", "2b", 0.5, 0, 0.0462], ["Os", "4e", 0.5, 0.1246, 0.6696], ["Si", "2a", 0, 0, 0.7967], ["Si", "4e", 0.5, 0.1694, 0.2954]], "relaxed_in": "r²SCAN", "before_relaxation": {"source": "a calculated one from the Open Quantum Materials Database", "space_group": "Amm2", "cell": {"a": 3.508, "b": 11.797, "c": 6.837}, "sites": [["Sc", "4d", 0, 0.2033, 0], ["Zr", "2a", 0, 0, 0.386], ["Os", "2b", 0.5, 0, 0.046], ["Os", "4e", 0.5, 0.1246, 0.6696], ["Si", "2a", 0, 0, 0.797], ["Si", "4e", 0.5, 0.1695, 0.2946]]}}, "notes_on_the_results": {"notes": ["The formation energy is relative to hcp Sc (ferromagnetic in r²SCAN, unlike the real metal; the moments lower that metal by about 40 meV per Sc atom), ω-Zr (lower in r²SCAN than its usual form), hcp Os and diamond Si.", "The relaxed crystal is itself among the listed phases, one from OQMD.", "The magnetic order is undecided, since the lowest states are too close to rank with confidence. DFT often gives a metal weak moments that the real one lacks, so this one's may not be real.", "Its electrons could fill whole bands, but these overlap the next by at least 1.08 eV."]}, "run_times": {"relaxation_and_ground_state": ["The learned potential PET-MAD, first guess at the structure, which DFT may not use (9 atoms): 13 s on 4 vCPUs (AMD EPYC).", "Our DFT code, r²SCAN single point, 9 runs (9 atoms): from 13 s (210 k-points, light settings) to 50 s (210 k-points, spin-polarised, light settings) on 4 vCPUs, summing to 5.1 min.", "Our DFT code, r²SCAN single point, 4 runs (spin-polarised): from 22 s (9 atoms, 600 k-points) to 73 s (18 atoms, 5×5×5 k-mesh, light settings) on 16 vCPUs (Intel Xeon), summing to 2.4 min.", "Our DFT code, r²SCAN relaxation (9 atoms, 324 k-points, spin-polarised, 6 steps): 44 s on 16 vCPUs (Intel Xeon).", "Our DFT code, r²SCAN single point with band energies (9 atoms, 600 k-points, bands at 265 k-points, spin-polarised): 40 s on 16 vCPUs (Intel Xeon).", "Our DFT code, r²SCAN single point with density of states (9 atoms, 150 k-points, 1,200-point k-mesh for the density of states, spin-polarised): 34 s on 16 vCPUs (Intel Xeon).", "Our DFT code, r²SCAN+SOC single point with density of states (9 atoms, 150 k-points, 1,200-point k-mesh for the density of states): 49 s on 16 vCPUs (Intel Xeon).", "Together these used 1.7 vCPU-hours."]}}